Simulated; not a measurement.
{"material": "amorphous Si₆₈B₁₇La₁₅ oxide", "nominal_atomic_percent": {"B": 5.99, "La": 5.28, "O": 64.79, "Si": 23.94}, "how_its_cells_were_made": "The learned potential PET-MAD-S 1.6 cooled 6 melts of about 100 atoms (starting temperature 4200 to 4400 K) at 120 K/ps, with its pressure corrected to DFT's, to 45% of their starting temperature, and then to 300 K in a few ps. VASP, in r²SCAN+rVV10 without spin, then relaxed each glass's atoms and volume at 0 K. Springs kept the hot anions from pairing. So fast a quench leaves more disorder than a real glass has, and the composition may really crystallise or unmix.", "cell": "Number 4 of 6. One cell's values scatter about the glass's.", "atoms_in_the_cell": {"B": 6, "La": 6, "O": 66, "Si": 24}, "structure": {"method": "A learned potential's quench, last relaxed in r²SCAN+rVV10 by our DFT code.", "cubic_cell_side_angstrom": 11.431, "positions_angstrom": {"B": [[7.67, 11.02, 10.78], [9.0, 3.5, 10.29], [5.9, 0.05, 9.26], [11.27, 7.52, 11.41], [2.65, 0.43, 1.2], [3.68, 3.96, 1.73]], "La": [[2.64, 8.82, 10.68], [11.28, 10.3, 2.32], [3.46, 4.53, 9.91], [6.12, 2.87, 0.43], [8.68, 8.21, 8.77], [9.72, 4.65, 1.52]], "O": [[6.7, 0.5, 10.33], [6.41, 11.33, 8.02], [5.36, 7.19, 2.57], [11.28, 5.13, 8.79], [11.0, 6.38, 0.59], [8.08, 9.97, 10.1], [6.26, 7.03, 5.13], [6.46, 3.9, 4.93], [8.19, 2.12, 4.07], [11.1, 10.67, 4.51], [7.57, 6.39, 9.28], [6.52, 4.8, 7.44], [10.74, 7.81, 3.12], [2.81, 0.01, 11.3], [3.77, 0.96, 1.82], [6.46, 9.38, 1.56], [1.53, 3.41, 9.76], [9.25, 3.72, 6.51], [5.99, 1.14, 3.07], [3.93, 9.35, 2.01], [4.5, 3.24, 2.62], [2.3, 0.81, 8.85], [2.94, 10.67, 4.07], [7.98, 10.99, 3.22], [3.17, 11.24, 6.62], [10.37, 3.43, 10.51], [4.21, 4.03, 6.38], [5.93, 4.32, 9.94], [8.29, 3.28, 11.41], [7.31, 3.85, 2.32], [0.37, 7.24, 7.59], [1.48, 0.25, 1.79], [6.02, 2.26, 6.99], [1.33, 6.01, 3.1], [9.05, 9.14, 1.87], [8.07, 11.3, 0.67], [2.18, 3.96, 4.5], [4.6, 11.2, 9.51], [8.67, 6.32, 6.14], [10.41, 1.4, 5.87], [1.98, 6.58, 9.73], [8.48, 1.43, 7.53], [4.29, 4.49, 0.66], [0.58, 11.07, 7.08], [0.49, 8.65, 0.43], [4.09, 2.22, 10.39], [1.43, 1.11, 5.12], [3.94, 1.51, 4.6], [4.01, 8.33, 4.47], [8.41, 8.15, 4.22], [6.98, 0.32, 5.51], [7.74, 8.61, 6.77], [8.94, 4.64, 4.16], [2.34, 3.98, 1.88], [11.08, 5.43, 5.67], [4.06, 5.76, 4.43], [8.56, 6.53, 2.07], [8.44, 3.91, 9.12], [11.35, 3.77, 2.88], [2.2, 5.67, 6.46], [2.23, 9.64, 8.65], [10.95, 7.57, 9.96], [0.96, 7.61, 5.16], [4.69, 7.97, 0.0], [1.71, 8.65, 3.0], [10.92, 2.55, 8.16]], "Si": [[0.78, 6.45, 6.25], [7.8, 10.19, 1.82], [5.16, 8.38, 1.46], [9.78, 2.29, 7.05], [4.46, 1.68, 3.09], [7.1, 4.89, 8.98], [7.29, 0.79, 4.01], [0.81, 7.42, 3.58], [0.03, 3.59, 9.29], [7.01, 0.99, 6.99], [7.74, 7.57, 5.58], [3.18, 9.24, 3.44], [9.51, 5.03, 5.64], [2.05, 10.98, 7.81], [9.12, 7.77, 2.82], [7.65, 3.65, 3.84], [3.43, 0.83, 10.0], [5.83, 3.76, 6.42], [2.88, 0.42, 5.17], [0.5, 6.58, 9.08], [4.98, 7.06, 4.15], [0.11, 0.28, 5.63], [3.17, 4.84, 5.42], [1.36, 4.35, 3.13]]}}, "density": {"method": "The volume that VASP's r²SCAN+rVV10 gave after the learned potential's quench.", "known_error": "It was 4% from the measured density (root mean square) in 45 oxide glasses and dense films.", "g_per_cm3": 2.92}, "thermal_conductivity": {"method": "Calculated by the harmonic theory of Allen and Feldman, in r²SCAN+rVV10 without spin, by our plane-wave PAW DFT code. That relaxed the cell's atoms again at its volume, to 0.003 eV/Å, and found its force constants by perturbation theory, at 500 eV and Γ. They were interpolated to 4×4×4 wavevectors, with the long-ranged forces of the Born charges. A mode's diffusivity sums its couplings to the others by the heat flux, and we gave that sum's delta function a Gaussian's standard deviation of 1.4 meV, which is four spacings of the lower half of the modes. The modes have Bose–Einstein statistics, and the structure is frozen at every temperature. Anharmonicity, the long free paths of sound waves, any electrons' heat and a film's interfaces are left out.", "known_error": "It usually reads low, and it failed its check on films. For about 55 bulk oxide glasses at room temperature, it gave a median 0.8 of the measured value, and 0.65 to 1.1 for eight in ten. About a quarter of those were measured as diffusivities, which we multiplied by our own heat capacities. For 19 oxide and nitride films the median was 0.8 too, but that range was 0.5 to 1.6, and it predicted the changes between one laboratory's films no better than assuming none. In–Zn and In–Ga–Zn oxides read 0.45 to 0.75, and no oxide of Hf or Zr could be checked. Other temperatures are nearly unchecked, and the cold values can be much lower still, as Si₃N₄'s was at 100 K.", "at_300_k_w_per_m_k": 0.67, "along_x_y_and_z_at_300_k_w_per_m_k": [0.816, 0.51, 0.683], "by_temperature_w_per_m_k": {"100 K": 0.362, "150 K": 0.48, "200 K": 0.562, "250 K": 0.623, "300 K": 0.67, "400 K": 0.736, "500 K": 0.78, "600 K": 0.809}}, "dielectric_response": {"method": "Perturbation theory in r²SCAN+rVV10 by our DFT code, on a shifted 2×2×2 mesh, with the ions' part from the harmonic modes at Γ. One soft mode can dominate that part in a cell.", "known_error": "These weren't themselves checked against measurements. In 356 oxide cells both constants were a median 2% above those of a method in VASP, whose static constant erred by about 25% against measured oxides. That one was 1.6 to 1.8 times too high for five of nine films with much La or Zr, and only 0.4 to 0.6 of the four highest measured constants, those of Nb₂O₅, SrTa₂O₆, LaLuO₃ and a bismuth borate.", "electronic_dielectric_constant": 2.46, "static_dielectric_constant": 6.27, "mean_born_charges_e": {"B": 2.21, "La": 3.8, "O": -1.73, "Si": 3.26}}, "run_times": ["r²SCAN+rVV10 relaxation, perturbation theory with a field and Allen–Feldman sums in our DFT code (102 atoms): 467 s on 16 vCPUs (AMD EPYC)."]}